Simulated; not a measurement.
{"formula": "Sr2MgPt3As4", "space_group": "P-4m2", "property": "electric field gradients and quadrupole couplings", "method": {"name": "r²SCAN", "program": "dft", "known_error": "In our tests on 74 crystals, 83 quadrupole couplings of various elements lay typically 10% from the measured ones, and within 25% four times in five, though small ones can be far off."}, "notes": ["The gradients are for atoms at rest. Vzz is the tensor's principal value of largest size. A coupling is the size of eQVzz/h, for the isotope's tabulated quadrupole moment Q (Stone, IAEA, INDC(NDS)-0833, 2021). A site's number counts its element's sites in the structure's order.", "Spin–orbit coupling is left out, which can move the gradients at and beside Pt. In our tests it moved some heavy elements' by next to nothing, and Bi's in Bi₂Se₃ by over half."], "caution": "Some of these results are doubtful; see the notes after them.", "structure": {"cell": {"a": 4.437, "c": 10.43}, "sites": [["Sr", "2g", 0, 0.5, 0.2609], ["Mg", "1a", 0, 0, 0], ["Pt", "1b", 0.5, 0.5, 0], ["Pt", "2g", 0, 0.5, 0.6141], ["As", "1c", 0.5, 0.5, 0.5], ["As", "1d", 0, 0, 0.5], ["As", "2g", 0, 0.5, 0.857]], "relaxed_in": "r²SCAN", "starting_structure": "a calculated one from the Alexandria database"}, "values": {"sites": {"Sr": {"Vzz_1e21_V_per_m2": -1.12, "asymmetry": 0.91, "isotope": "87Sr", "quadrupole_coupling_size_MHz": 8.28, "highest_NQR_line_MHz": 1.28}, "Mg": {"Vzz_1e21_V_per_m2": -0.06, "asymmetry": 0.0, "isotope": "25Mg", "quadrupole_coupling_size_MHz": 0.311, "highest_NQR_line_MHz": 0.093}, "Pt1": {"Vzz_1e21_V_per_m2": null}, "Pt2": {"Vzz_1e21_V_per_m2": null}, "As1": {"Vzz_1e21_V_per_m2": -9.35, "asymmetry": 0.0, "Vzz_axis": "along c", "isotope": "75As", "quadrupole_coupling_size_MHz": 70.3, "highest_NQR_line_MHz": 35.2}, "As2": {"Vzz_1e21_V_per_m2": -9.9, "asymmetry": 0.0, "Vzz_axis": "along c", "isotope": "75As", "quadrupole_coupling_size_MHz": 74.5, "highest_NQR_line_MHz": 37.2}, "As3": {"Vzz_1e21_V_per_m2": -10.7, "asymmetry": 0.4, "Vzz_axis": "at right angles to c", "isotope": "75As", "quadrupole_coupling_size_MHz": 80.7, "highest_NQR_line_MHz": 41.4}}}, "ground_state": {"method": "r²SCAN", "program": "dft", "energy_above_hull_meV_per_atom": 90, "magnetic_order": "none"}, "notes_on_the_results": {"notes": ["In 10²¹ V/m², Vzz comes out as −1.21 (asymmetry 0.00) at Pt1 and −8.01 (asymmetry 0.34) at Pt2. That isn't given as a value, since it's what is left of large parts that cancel, on which our codes have disagreed.", "By Löwdin's projections, As1's p orbital along the axis of Vzz holds 1.28 electrons, and the two across it 1.10 each on average; As2's p orbital along the axis of Vzz holds 1.27 electrons, and the two across it 1.10 each on average; As3's p orbital along the axis of Vzz holds 1.46 electrons, and the two across it 1.28 each on average. These counts move charge from anions to cations, so they compare only between sites with like neighbours, and to about 0.03 electron. In our tests an imbalance of under 0.2 electron followed the gradient poorly.", "At Sr and Mg, a coarser mesh of k-points may change the gradient by up to a quarter, or by 0.04 × 10²¹ V/m² where it is small.", "Where the asymmetry is near 1, Vzz's sign and axis say little."]}, "run_times": {"this_property": ["r²SCAN single point with electric field gradients, 2 runs (10 atoms): 17 s (968 k-points) and 24 s (1,960 k-points) on 16 vCPUs (AMD EPYC).", "r²SCAN single point (10 atoms, 432 k-points): 48 s on 4 vCPUs (AMD EPYC).", "Together these used 14 vCPU-minutes."]}}